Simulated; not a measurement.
{"formula": "RbF", "space_group": "Fm-3m", "property": "the gap and the moments in a hybrid functional", "method": {"name": "a hybrid functional, starting from the crystal as relaxed in r²SCAN", "program": "dft", "settings": {"hybrid": "r2SCAN0"}, "run_in": "r²SCAN0", "as_run": ["The DFT code calculated the crystal as relaxed in r²SCAN, with no atom moved, in r²SCAN0, which has 25% exact exchange at every range, with the rest of exchange and correlation from r²SCAN."], "in_general": "Bands and any moments are made self-consistent in the hybrid from the ground state's magnetic order, with atoms held and without spin–orbit coupling. The less a crystal screens, the more exact exchange it needs. In our tests against 125 nonmagnetic solids' measured gaps, HSE06 was mostly nearer where PBE0 gave under 5 eV, which averaged 0.5 too wide. PBE0 was nearer above. Beyond 6.5 eV both fell short. The DFT code gives the levels and the moments, and our own scripts find the band edges among them."}, "notes": ["The DFT code calculated the crystal as relaxed in r²SCAN, with no atom moved, in r²SCAN0, which has 25% exact exchange at every range, with the rest of exchange and correlation from r²SCAN."], "structure": {"cell": {"a": 5.636}, "sites": [["Rb", "4a", 0, 0, 0], ["F", "4b", 0.5, 0.5, 0.5]], "relaxed_in": "r²SCAN", "starting_structure": "a measured one from the Crystallography Open Database"}, "values": {"band_gap_by_r²SCAN0_in_eV": 8.78}, "notes_on_the_results": {"notes": ["Band gap (r²SCAN0): 8.78 eV, indirect, from X to Γ. The least direct gap is 8.93 eV, at Γ. r²SCAN's own gap is 6.37 eV, and its least direct gap is 6.47 eV."]}, "run_times": {"this_calculation": ["r²SCAN0 single point with band energies (2 atoms, 5×5×5 k-mesh, bands at 3 k-points): 4 s on 16 vCPUs (Intel Xeon)."]}}